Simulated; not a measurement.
{"formula": "BaMo4O8(PO4)2", "space_group": "I-42m", "property": "point defect", "of": {"defect": "interstitial Mo"}, "method": {"name": "r²SCAN supercell at one k-point, searched from several starting structures in PBEsol, corrected for its size, and set against HSE06's band edges", "program": "VASP 6.6.1, with our DFT code for the band edges and the permittivity, and pydefect 0.10.1 for the correction"}, "notes": ["Charges from +4 to −4 were calculated, in a supercell of 92 atoms whose images lie 10.6 Å apart. There, at one mean-value k-point, away from Γ, VASP relaxed 32 defect structures with PBEsol, and then, with r²SCAN, the best at each charge that the defect held. A relaxation stops, often at its first step in the second functional, once it is predicted to gain under 4 meV more in the first or 8 meV in the second, and that gain is counted. One that runs out of steps may have up to 50 meV left. The size correction (after Kumagai and Oba) uses a static permittivity of 7.6 to 9.0 by axis.", "O₂ is taken as no richer than at 1000 K and 1 bar, and all else is at 0 K.", "The remaining notes are on the crystal's structure and ground state.", "The gap in r²SCAN is typically 20 to 30% too narrow, by our tests."], "caution": "Some of these results are doubtful; see the notes after them.", "values": {"host_band_gap_eV": 3.21, "stable_charges": [1, -1, -2], "further_charges_may_be_stable": true, "transition_levels": [{"charges": "+1/-1", "above_valence_band_eV": 1.67, "below_conduction_band_eV": 1.54}, {"charges": "-1/-2", "above_valence_band_eV": 2.68, "below_conduction_band_eV": 0.53}], "formation_energy_with_fermi_level_at_valence_band_top_eV": {"+1": 3.55, "0": 6.16, "-1": 6.89, "-2": 9.57}, "formation_energy_with_fermi_level_in_mid_gap_eV": 5.15, "growth_for_these_energies": {"favours_the_defect": "most", "chemical_potentials_from_elements_at_0_K_eV": {"Mo": -1.83}, "in_equilibrium_with": ["solid MoO₂ from the Materials Project", "solid BaMo(PO₄)₂ from the Materials Project"]}, "opposite_growth": {"chemical_potentials_from_elements_at_0_K_eV": {"Mo": -2.54}, "in_equilibrium_with": ["solid Mo₄O₁₁ from OQMD", "solid BaMo₂O₄(PO₄)₂ from the Materials Project"], "adds_to_formation_energy_eV": 0.7}, "unpaired_electrons": {"+1": null, "-1": null, "-2": 2}, "capture_of_a_carrier": {"charge_before": -2, "captures": "hole", "zero_phonon_line_eV": 2.68, "relaxation_energy_eV": 0.99, "mean_phonon_energy_meV": 54, "huang_rhys_factor": null, "classical_barrier_to_nonradiative_capture_eV": 0.72, "emission_peak_if_radiative_eV": 1.69, "emission_width_at_300_K_eV": 0.62}}, "structure": {"cell": {"a": 7.475, "c": 11.254}, "sites": [["Ba", "2a", 0, 0, 0], ["Mo", "8i", 0.1219, 0.1219, 0.3697], ["P", "4c", 0, 0.5, 0], ["O", "8i", 0.1291, 0.1291, 0.5865], ["O", "8i", 0.1411, 0.1411, 0.2211], ["O", "16j", 0.1144, 0.3744, 0.9222]], "relaxed_in": "r²SCAN", "starting_structure": "a measured one from the Crystallography Open Database"}, "ground_state": {"method": "r²SCAN", "program": "our DFT code", "energy_above_hull_meV_per_atom": 0, "magnetic_order": "none"}, "notes_on_the_results": {"notes": ["Aligned by the mean electrostatic potential, HSE06's valence-band top lies 0.63 eV below r²SCAN's, and its conduction-band bottom 0.26 eV above r²SCAN's, whose gap is 2.32 eV with the supercell's settings. Unless it is said below, a deep level stays put while those edges move, so its depth changes by that edge's shift.", "The level (+1/−1) takes more than one electron at once (negative U), and there the charge 0 lies 0.94 eV higher.", "At a charge of +3, with three unpaired electrons and 85% of the atoms' spin on one Mo, it has 6 O at 2.11 to 2.21 Å, and 3 O atoms have moved 0.8 to 0.9 Å towards it. At a charge of +1, with five unpaired electrons and 49% of the atoms' spin on one Mo, it has 6 O at 2.01 to 2.39 Å, and 4 O atoms have moved 0.7 to 0.8 Å towards it. At a charge of −1, with three unpaired electrons and 72% of the atoms' spin on two Mo, it has 4 O at 1.91 to 2.00 Å. At a charge of −2, with two unpaired electrons and 64% of the atoms' spin on two Mo, it has 4 O at 1.87 to 2.02 Å. At a charge of −3, with one unpaired electron and 71% of the atoms' spin on one Mo, it has 4 O at 1.85 to 2.02 Å.", "From its element at 0 K, whatever else that would form, it costs 1.83 eV less.", "At a charge of −2 the defect can capture a hole from the valence-band top, which frees 2.68 eV. The atoms then move, by 6.3 amu^½ Å in mass-weighted distance, and give 0.99 eV to phonons, so the emission peaks at 1.69 eV. Of that relaxation, 0.13 eV is the correction for the cell's size, mostly for the ions' polarisation beyond it. The motion and its forces are only those within the cell. By the forces that set off that motion, the phonons' mean energy is 54 meV, and so the Huang–Rhys factor is 18. That makes the band 0.55 eV wide at half its height in the cold, and 0.62 eV at 300 K. The two states' parabolas cross 0.72 eV up, which is the classical barrier to capture without light. Any error in HSE06's gap passes into these energies. Stiff modes rule the phonons' mean energy, and far softer ones the atoms' motion, so that Huang–Rhys factor can't be trusted. The hole is taken from its band's edge, though by this method it first traps itself in this crystal, by 0.81 eV, which would lower the zero-phonon line by as much. In our tests in GaN, this method's emission peaks were 0.15 to 0.9 eV too low.", "Where Mo has a partly filled d or f shell, its levels are less sure, since r²SCAN misplaces such a shell. The spin isn't settled, since with three unpaired electrons the charge of +1 lies only about 0.11 eV higher than with five; and with one unpaired electron the charge of −1 lies only about 0.03 eV higher than with three.", "At a charge of +3, but for the move of the valence-band top to HSE06's, holes are bound hardly more deeply than in the perfect crystal, if at all, and may lie on the host. So that charge isn't counted. At a charge of −3, but for the move of the conduction-band bottom to HSE06's, electrons are bound hardly more deeply than in the perfect crystal, if at all, and may lie on the host. So that charge isn't counted. Whether a charge more positive than +1 is stable isn't known, since that turns on an energy that this method can't give. Whether a charge more negative than −2 is stable isn't known, since that turns on an energy that this method can't give.", "These numbers aren't settled, and are only for information. With the Fermi level at the valence-band top, the formation energy came out at 0.99 eV at a charge of +4, 0.80 eV at +3, 2.83 eV at +2, 12.57 eV at −3 and 17.13 eV at −4. Counted from the valence-band top, the runs put the level (+3/+1) at 1.37 eV and the level (−2/−3) at 3.00 eV.", "By this method, the last electron at a charge of −2 is bound hardly more deeply, if at all, than one that traps itself in the perfect crystal, which gains 0.57 eV with its self-interaction avoided. So it may belong or pass to the host, and that charge may not be stable. Each charge's spin was chosen at a k-point that splits degenerate levels, and in PBEsol unless another came close there, so a higher one may be the true one. Only its likeliest places were calculated, so a lower one may have been missed. Only the nearest neighbours are listed, so longer bonds may be left out. In such a compound of Mo, HSE06's gap may be too wide as well as too narrow, and the levels' depths err with it. The edges' error also passes into the formation energies of charged states, and of those with a shallow or localised carrier."], "on_the_method": {"known_error": "This sort of defect wasn't checked systematically, but donors' levels deeper than 0.1 eV were 0.4 eV from measured ones on average, and anion vacancies' 0.6 eV; formation energies were 0.5 eV off for Schottky and Frenkel pairs, nearly all in halides, and a like calculation of neutral oxygen vacancies was 0.8 eV off."}}, "run_times": {"this_property": ["Our DFT code, r²SCAN single point (23 atoms, 3×3×3 k-mesh): 10 s on 4 vCPUs (AMD EPYC).", "Our DFT code, HSE06 single point with band energies (23 atoms, 3×3×3 k-mesh, bands at 5 k-points): 2.1 min on 16 vCPUs (AMD EPYC).", "Our DFT code, r²SCAN single point with band energies (23 atoms, 75 k-points, bands at 4 k-points): 17 s on 4 vCPUs (AMD EPYC).", "Our DFT code, r²SCAN DFPT Γ-point phonons, permittivity and Born charges with their ground state (23 atoms, 75 k-points, further k-points of its own for the field's response): 71 s on 16 vCPUs (AMD EPYC).", "pydefect, finite-size charge corrections, 42 runs: 1 to 3 s each on 4 vCPUs (AMD EPYC), summing to 1.9 min.", "Its runs, timed or not, include those on the perfect crystal, and any on an element, but not those behind its hull of competing phases."]}}